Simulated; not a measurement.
{"formula": "V2O5", "space_group": "Pmmn", "property": "core-level shift in X-ray photoemission", "of": {"line": "V 2p", "reference": "vanadium, in space group 229"}, "method": {"name": "r²SCAN without spin–orbit coupling, with a core electron taken out of one atom in a supercell of 84 atoms, and the valence electrons relaxed (ΔSCF). Our own script subtracts the reference crystal's result", "program": "VASP 6.6.1, with our DFT code and pydefect 0.10.1 for a charged supercell's images", "known_error": "In our tests on 16 lines of oxides with a gap, 11 shifts were 0.4 to 1.5 eV above the measured ones, by 1.1 on average, and the others, which were Ti's and those of the narrow-gap Bi₂O₂Se, were up to 0.8 below them."}, "notes": ["The hole leaves the supercell charged. The screening part includes a correction of +0.39 eV for its periodic images, with the electrons' permittivity of 3.9 to 6.2 that our DFT code gives in r²SCAN.", "Counted from the valence band's top, as the known error's measurements of such crystals are too, a shift tells as much of that top as of the atom's charge. Counted from the Fermi level, as most spectra are, the line would lie higher by up to that top's real distance from the conduction band. The top is r²SCAN's, whose error differs between kinds of state, so a small shift between two crystals with unlike tops may be the functional's.", "A positive shift is a higher binding energy than the reference's. The initial-state part is from the level's depth in the ground state, and the screening part is positive where the hole is screened less well than in the reference. Satellites, vibrations and surfaces are left out.", "The level's depth is from the crystal's own cell, and the screening part from two runs of the supercell with the same settings, with the hole and without. There the hole's atom is a species of its own, and the others may have softer PAW files.", "The reference was calculated at its measured structure.", "The remaining notes are on the crystal's structure and ground state.", "A real form can lie above another if it is made at high pressure or temperature. DFT can also misrank two forms, as r²SCAN puts rutile above anatase, and hcp Co above bcc.", "In our tests on thirteen oxides of pentavalent V, the gap in r²SCAN was from 13% narrower than the measured one to 30% wider, and more often wider."], "caution": "The crystal's structure or ground state is in some doubt; see the notes after the results.", "structure": {"origin_choice": 2, "cell": {"a": 3.535, "b": 11.564, "c": 4.222}, "sites": [["V", "4e", 0.25, 0.1018, 0.1118], ["O", "2a", 0.25, 0.25, 1.0064], ["O", "4e", 0.25, 0.1032, 0.4852], ["O", "4e", 0.25, 0.5687, 0.9962]], "relaxed_in": "r²SCAN+rVV10", "starting_structure": "a calculated one from the Materials Project"}, "values": {"binding_energy_from_the_valence_band_top_eV": 514.54, "binding_energy_shift_eV": 2.44, "initial_state_part_eV": 0.74, "screening_part_eV": 1.7, "counted_from": "the valence band's top", "reference_counted_from": "the Fermi level"}, "ground_state": {"method": "r²SCAN+rVV10", "program": "our DFT code", "energy_above_hull_meV_per_atom": 13, "magnetic_order": "none"}, "notes_on_the_results": {"notes": ["The remaining notes are on the crystal's structure and ground state.", "The crystal's relaxation moved far from the starting structure.", "The crystal lies 13 meV per atom above another structure of this formula, one from our own calculations in space group P4/n."]}, "run_times": {"this_property": ["Our DFT code, r²SCAN DFPT permittivity and Born charges with their ground state (14 atoms, 112 k-points, further k-points of its own for the field's response): 16 s on 16 vCPUs (AMD EPYC).", "pydefect, image-charge correction: 2 s on 4 vCPUs (AMD EPYC).", "Its runs, timed or not, include those on its reference."]}}